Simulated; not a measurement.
{"formula": "CeSi", "space_group": "Pnma", "property": "relaxed structure and ground state", "method": {"name": "r²SCAN0", "program": "dft", "in_general": "The crystal is relaxed with density functional theory in a plane-wave PAW code, using r²SCAN0, a hybrid of r²SCAN with a quarter of exact exchange, with spin. DFT starts from a learned potential's guess (PET-MAD or PET-OMat) where that lies near the starting structure, and from the starting structure too where the guess goes far. A few collinear magnetic orders are tried wherever a moment survives, and the relaxation keeps the starting symmetry unless such an order lowers it. All this is at 0 K, for perfectly ordered crystals, without zero-point energy, spin–orbit coupling, a Hubbard U or long-range dispersion forces. Here r²SCAN relaxes each crystal first and searches its magnetic orders. r²SCAN0 then relaxes it again on a coarser k-mesh, and its energy is corrected to the usual mesh by the change that r²SCAN shows between the two. In HSE06, where we tested it, that leaves an error of about 2 meV per atom in an insulator, and up to 20 in a metal. Where both functionals give a crystal no moments and a gap of over 0.15 eV, and r²SCAN shows that the coarser mesh displaces its structure, that is corrected in the same way.", "caveats": ["Elemental Ce has several states of the f electrons in r²SCAN0, and we haven't checked that the lowest is found. So a formation energy is less sure than usual."]}, "notes": ["Ce's 4f electrons are in the valence. Functionals often place such levels poorly, and we haven't tested r²SCAN0 on them.", "r²SCAN0 began from r²SCAN's result, and ran on a coarser k-mesh. Its energy is corrected to the usual mesh by the change that r²SCAN shows between the two, which in a metal leaves it uncertain by 5 to 20 meV per atom.", "Elemental Ce has several states of the f electrons in r²SCAN0, and we haven't checked that the lowest is found. So a formation energy is less sure than usual."], "structure": {"cell": {"a": 8.29, "b": 3.999, "c": 5.998}, "sites": [["Ce", "4c", 0.1799, 0.25, 0.1135], ["Si", "4c", 0.0322, 0.25, 0.6129]], "relaxed_in": "r²SCAN0", "starting_structure": "a measured one from the Crystallography Open Database", "before_relaxation": {"space_group": "Pnma", "cell": {"a": 8.3, "b": 3.955, "c": 5.952}, "sites": [["Ce", "4c", 0.1794, 0.25, 0.113], ["Si", "4c", 0.0336, 0.25, 0.6205]]}}, "values": {"volume_Å3_per_atom": 24.86, "density_g_per_cm3": 5.62, "formation_energy_eV_per_atom": -0.947, "band_gap_eV": 0.0, "magnetic_order": "ferromagnetic", "net_spin_moment_μB_per_formula_unit": 1.7, "largest_atomic_spin_moment_μB": 1.22}, "measured": ["Measured at an unlisted temperature: a = 8.300 Å, b = 3.955 Å and c = 5.952 Å (Schobinger-Papamantellos and Buschow, Journal of Magnetism and Magnetic Materials 130, 242, 1994; COD 1528027). The relaxed volume is 1.8% larger. In the measured cell, the relaxed fractional coordinates put every atom within 0.05 Å of its measured place."], "notes_on_the_results": {"notes": ["Relaxed CeSi: space group Pnma, 8 atoms in the primitive cell, 24.86 Å³ per atom, 5.62 g/cm³", "Neighbours: Ce has 7 Si at 3.11 to 3.24 Å and 6 Ce (4 at 3.79 and 2 at 3.84 Å). Si has 2 Si at 2.47 Å (108° apart) and 7 Ce at 3.11 to 3.24 Å.", "Formation energy: −0.947 eV per atom, from distorted fcc Ce (space group I4/mmm, ferromagnetic in the lowest state that our search found in r²SCAN0) and Si (space group Fd-3m).", "Magnetism: ferromagnetic, with a net moment of 1.70 μB per formula unit (μ₀M = 0.399 T). The moments within atomic spheres, whose radii are about 0.4 of each atom's shortest bond and so grow with it, are Ce 1.22 μB. This order is the lowest that a search in r²SCAN found from 15 collinear starts. In r²SCAN itself, the best order with opposed spins lies 2.0 meV per Ce below parallel spins.", "The d or f electrons can settle in several states. Started with a U on them, they end 14 meV per atom lower than from the usual start, before r²SCAN0 moves any atom, and that state is given. The U itself isn't in the result. In a metal so small a difference may come from the coarse k-mesh, so the other state may be the lower.", "r²SCAN had relaxed the crystal to 24.45 Å³ per atom.", "Band gap (r²SCAN0): none, so it is a metal."]}, "run_times": {"this_calculation": ["r²SCAN single point, 14 runs (8 atoms): from 26 s (168 k-points, light settings) to 2.6 min (168 k-points, spin-polarised, light settings) on 4 vCPUs (AMD EPYC), summing to 20 min.", "r²SCAN single point, 12 runs (spin-polarised): from 36 s (16 atoms, 90 k-points, light settings) to 30 min (16 atoms, 216 k-points) on 16 vCPUs (AMD EPYC), summing to 68 min.", "r²SCAN relaxation (8 atoms, 210 k-points, spin-polarised, 5 steps): 72 s on 16 vCPUs (AMD EPYC).", "r²SCAN relaxation, 2 runs (16 atoms, spin-polarised): 16 min (120 k-points, 5 steps) and 36 min (216 k-points, 7 steps) on 32 vCPUs (AMD EPYC).", "r²SCAN single point, with its SCF unconverged (32 atoms, 56 k-points, spin-polarised, light settings): 3.9 min on 16 vCPUs (AMD EPYC).", "r²SCAN relaxation, with its SCF unconverged, 2 runs (16 atoms, spin-polarised): 3.2 min (120 k-points) and 4.8 min (216 k-points) on 16 vCPUs (AMD EPYC).", "r²SCAN0 single point, 2 runs (8 atoms, 126 k-points, spin-polarised): 16 to 26 min each on 16 vCPUs (Intel Xeon).", "r²SCAN0 single point, 2 runs (16 atoms, 63 k-points, spin-polarised): 38 min to 2.5 h each on 32 vCPUs (AMD EPYC).", "PBEsol+U single point, 4 runs (spin-polarised): from 9 s (8 atoms, 18 k-points) to 6.3 min (16 atoms, 8 k-points) on 4 vCPUs, summing to 12 min.", "PBEsol+U search for the lowest filling of the orbitals, 2 runs (spin-polarised, light settings): 27 s (8 atoms, 18 k-points) and 2.4 min (16 atoms, 8 k-points) on 4 vCPUs.", "r²SCAN0 relaxation (8 atoms, 126 k-points, spin-polarised, 4 steps): 31 min on 16 vCPUs (AMD EPYC).", "r²SCAN0 relaxation, with its SCF unconverged, 2 runs (16 atoms, 63 k-points, spin-polarised): 4.3 to 8.3 min each on 32 vCPUs (AMD EPYC).", "Together these used 178 vCPU-hours."]}}